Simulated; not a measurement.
{"formula": "Cs2ZnCrS4", "space_group": "Fddd", "property": "magnetic ground state among collinear orders", "method": {"name": "r²SCAN+rVV10", "program": "dft", "known_error": "On insulators without a U in our tests, it told rightly whether a magnet has a net moment or is an antiferromagnet in 124 of 135, missed measured ordered moments by 0.4 μB on average, and gave an order to 9 of 22 that really have none. Its competing phases and elements may have used any of our builds. Put on one zero, their energies agreed within 0.13 meV per atom in nine of ten, but about one magnetic run in fifty ended in another state."}, "notes": ["The moments are spins alone, and a site's is that within a sphere whose radius is about 0.4 of its atom's shortest bond.", "Without a U, the gap in r²SCAN+rVV10 of a compound with moments on an open d shell can be several times too narrow."], "caution": "Some of these results are doubtful; see the notes after them.", "values": {"magnetic_order": "antiferromagnetic", "kind_of_order_is_decided_in_this_method": true, "net_moment_μB_per_formula_unit": 0.0, "site_moments_μB": {"Cr": [1.82, -1.82]}, "list_of_orders": [{"order": "the ground state's order (spins opposed in all of the Cr–Cr pairs at 5.70 Å, 1/4 at 7.10 Å and half at 7.37 Å)", "energy_meV_per_magnetic_atom": -3.3}, {"order": "spins opposed in all of the Cr–Cr pairs at 5.70 Å, 3/4 at 7.10 Å and half at 7.37 Å", "energy_meV_per_magnetic_atom": -2.7}, {"order": "parallel spins", "energy_meV_per_magnetic_atom": 0}, {"order": "spins opposed in none of the Cr–Cr pairs at 5.70 Å, half at 7.10 Å and none at 7.37 Å", "energy_meV_per_magnetic_atom": 0.3}]}, "structure": {"origin_choice": 2, "cell": {"a": 5.703, "b": 13.587, "c": 24.264}, "sites": [["Cs", "16g", 0.125, 0.125, 0.3011], ["Zn", "8a", 0.125, 0.125, 0.125], ["Cr", "8b", 0.125, 0.125, 0.625], ["S", "32h", 0.1072, 0.2834, 0.8244]], "relaxed_in": "r²SCAN+rVV10", "starting_structure": "a calculated one from the Alexandria database"}, "ground_state": {"method": "r²SCAN+rVV10", "program": "dft", "energy_above_hull_meV_per_atom": 38}, "notes_on_the_results": {"notes": ["By their coarse meshes of k-points, the list's energies can be several meV off.", "Spins are opposed in all of the Cr–Cr pairs at 5.70 Å and in 1/4 at 7.10 Å. The spins form (111) layers 1.3 to 3.9 Å apart, two up and two down.", "This is the lowest state found from seven collinear starts. The list's distances and energies, per Cr, are from rougher runs with fewer k-points, on the structure relaxed from parallel spins. With the full k-points, and relaxed only where that promised a gain, this state lies 3.2 meV per Cr below parallel spins. Relaxing this order promised next to no gain, so its structure is the one to which the parallel start relaxed. The list leaves out further states, from +0.6 up."]}}